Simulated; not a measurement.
{"formula": "La4Ni3O10", "space_group": "Cmce", "property": "lattice thermal conductivity", "of": {"temperature_K": 300}, "method": {"name": "harmonic phonons by finite displacements in r²SCAN+U", "program": "Our DFT code for the forces and phonopy 4.13 for the interpolation, with our own scripts for the force constants and sums", "known_error": "In our tests of r²SCAN, 11 of 136 crystals with a measured structure had an imaginary mode, and in 7 crystals whose lowest mode was at 20i to 73i cm⁻¹, VASP's lay within 9 cm⁻¹ of it."}, "notes": ["The electrons are smeared by 0.15 eV, which weakens any anomaly that comes from the Fermi surface.", "r²SCAN can invent an imaginary mode in a magnetic metal: in our test it gave a stable ferromagnet (hcp Co) a large one, in two programs.", "The k-points can move a metal's low modes far: in our tests a denser mesh raised one by half in one metal, and made a large imaginary one real in another.", "The spectrum is that of this magnetic state, and weak moments that the real metal lacks could hide an instability.", "Wavevectors q are in the reciprocal axes of the conventional cell. After ≡ comes the shortest equivalent one.", "The remaining notes are on the crystal's structure and ground state.", "r²SCAN+U can choose the wrong magnetic order, or give one to a crystal that really has none."], "caution": "The crystal's structure or ground state is in some doubt; see the notes after the results.", "structure": {"cell": {"a": 5.423, "b": 27.914, "c": 5.519}, "sites": [["La", "8f", 0, 0.0678, 0.4983], ["La", "8f", 0, 0.1989, 0.4891], ["Ni", "4a", 0, 0, 0], ["Ni", "8f", 0, 0.1388, 0.9979], ["O", "8e", 0.25, 0.0101, 0.25], ["O", "8e", 0.25, 0.1323, 0.25], ["O", "8e", 0.25, 0.3533, 0.25], ["O", "8f", 0, 0.0675, 0.9359], ["O", "8f", 0, 0.2165, 0.0443]], "relaxed_in": "r²SCAN+U (U = 2.4 eV on Ni)", "starting_structure": "a measured one from the Crystallography Open Database"}, "values": {"conductivity_W_per_m_K": null}, "ground_state": {"method": "r²SCAN+U", "program": "our DFT code", "energy_above_hull_meV_per_atom": 0, "magnetic_order": "ferromagnetic", "kind_of_order_is_decided_in_this_method": false}, "notes_on_the_results": {"notes": ["No conductivity was calculated, since the Boltzmann equation needs every phonon to be real.", "There are imaginary modes at 2 of the 6 wavevectors that were calculated. The lowest calculated mode is 48i cm⁻¹ at the zone-boundary point q = (1, 0, 0) ≡ (0, 1, 0). It has 53% of its kinetic energy on La and 46% on O. O moves furthest. So the crystal, as calculated, would distort at 0 K, unless zero-point motion prevents it. Heat can make such a structure stable, which harmonic phonons can't show.", "The remaining notes are on the crystal's structure and ground state.", "The magnetic order is undecided, since the lowest states are too close to rank with confidence.", "The crystal comes out as a metal with its U, which suits insulators: a U favours moments, and an order of charges or orbitals that would open a gap can be missed."]}, "run_times": {"this_property": ["Our DFT code, r²SCAN+U single point, 178 runs (spin-polarised): from 89 s (34 atoms, 160 k-points) to 16 min (68 atoms, 80 k-points) on 16 vCPUs (AMD EPYC), summing to 23 h.", "Our DFT code, r²SCAN+U single point, 17 runs (68 atoms, 120 k-points, spin-polarised): 6.8 to 9.6 min each on 32 vCPUs (AMD EPYC), summing to 2.3 h.", "phonopy, phonon spectrum and thermal properties from given force constants (34 atoms): 3 s on 4 vCPUs (AMD EPYC).", "phonopy, phonon density of states from given force constants (34 atoms): 3 s on 4 vCPUs (Intel Xeon).", "Together these used 443 vCPU-hours."]}}